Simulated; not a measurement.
{"formula": "InSnO2F", "space_group": "P4mm", "property": "band gap", "method": {"name": "HSE06, without phonons or spin–orbit coupling, but for the values that name the coupling", "program": "dft", "known_error": "In our tests on 31 oxides and halides of Zn, Cd, Ga, In, Ge, Sn or Sb, HSE06's gap was nearly always narrower than the measured one, by 0.55 eV on average."}, "notes": ["The change that spin–orbit coupling makes to the gap is from HSE06 made self-consistent with it."], "values": {"band_gap_eV": 2.57, "gap_type": "indirect", "valence_top_at": "R", "conduction_bottom_at": "Z", "least_direct_gap_eV": 3.27, "least_direct_gap_at": "Z", "band_gap_with_spin_orbit_eV": 2.56, "least_direct_gap_with_spin_orbit_eV": 3.26}, "structure": {"cell": {"a": 3.966, "c": 4.829}, "sites": [["In", "1a", 0, 0, 0], ["Sn", "1b", 0.5, 0.5, 0.3931], ["O", "2c", 0.5, 0, 0.1491], ["F", "1a", 0, 0, 0.5771]], "relaxed_in": "r²SCAN+rVV10", "starting_structure": "a calculated one from the Open Quantum Materials Database"}, "ground_state": {"method": "r²SCAN+rVV10", "program": "dft", "energy_above_hull_meV_per_atom": 100, "band_gap_eV": 1.97, "band_gap_with_spin_orbit_eV": 1.96, "magnetic_order": "none"}, "run_times": {"this_property": ["HSE06 single point with band energies, 2 runs (5 atoms, bands at 2 k-points): 7 s (54 k-points) and 12 s (108 k-points) on 16 vCPUs (AMD EPYC).", "HSE06+SOC single point with band energies (5 atoms, 54 k-points, bands at 2 k-points): 31 s on 16 vCPUs (AMD EPYC).", "Together these used 13 vCPU-minutes."]}}